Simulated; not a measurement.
{"formula": "IrPt2Zn4", "space_group": "Cmmm", "property": "electric field gradients and quadrupole couplings", "method": {"name": "r²SCAN", "program": "dft", "known_error": "These runs use's own PAW data, which differ from the ground state's."}, "notes": ["The gradients are for atoms at rest. Vzz is the tensor's principal value of largest size. A coupling is the size of eQVzz/h, for the isotope's tabulated quadrupole moment Q (Stone, IAEA, INDC(NDS)-0833, 2021). A site's number counts its element's sites in the structure's order.", "Spin–orbit coupling is left out, which can move the gradients at and beside Ir and Pt. In our tests it moved some heavy elements' by next to nothing, and Bi's in Bi₂Se₃ by over half.", "We haven't compared a gradient at Pt with measurement, so the known error doesn't cover it."], "caution": "Some of these results are doubtful; see the notes after them.", "values": {"sites": {"Ir": {"Vzz_1e21_V_per_m2": -12.7, "asymmetry": 0.71, "Vzz_axis": "along b", "isotope": "191Ir", "quadrupole_coupling_size_MHz": 251, "highest_NQR_line_MHz": 136}, "Pt": {"Vzz_1e21_V_per_m2": -6.08, "asymmetry": 0.57}, "Zn1": {"Vzz_1e21_V_per_m2": 8.25, "asymmetry": 0.26, "isotope": "67Zn", "quadrupole_coupling_size_MHz": 24.3, "highest_NQR_line_MHz": 7.2}, "Zn2": {"Vzz_1e21_V_per_m2": 4.33, "asymmetry": 0.53, "isotope": "67Zn", "quadrupole_coupling_size_MHz": 12.8, "highest_NQR_line_MHz": 3.65}}}, "structure": {"cell": {"a": 5.81, "b": 8.547, "c": 4.286}, "sites": [["Ir", "2a", 0, 0, 0], ["Pt", "4j", 0, 0.2366, 0.5], ["Zn", "4e", 0.25, 0.25, 0], ["Zn", "4h", 0.2755, 0, 0.5]], "relaxed_in": "r²SCAN", "starting_structure": "a calculated one from the Alexandria database"}, "ground_state": {"method": "r²SCAN", "program": "dft", "energy_above_hull_meV_per_atom": 89, "magnetic_order": "none"}, "notes_on_the_results": {"notes": ["By Löwdin's projections in the DFT code, Ir's d orbitals hold 8.65 electrons, and dxy + dx²−y² − (dxz + dyz)/2 − dz² is +0.14, with z along the axis of Vzz. These counts move charge from anions to cations, so they compare only between sites with like neighbours, and to about 0.03 electron. A positive imbalance makes Vzz more positive, but uneven p orbitals, which aren't counted, often outweigh it.", "The gradient at Pt is what is left of large parts that cancel.", "The gradient at Ir is less sure than the known error says.", "At Pt, Zn1 and Zn2, a coarser mesh of k-points may change the gradient by up to a quarter, or by 0.04 × 10²¹ V/m² where it is small."]}, "run_times": {"this_property": ["r²SCAN single point with electric field gradients (7 atoms, 3,920 k-points): 95 s on 4 vCPUs (Intel Xeon).", "r²SCAN single point with electric field gradients on a coarser k-mesh as a check (7 atoms, 1,728 k-points): 22 s on 4 vCPUs (Intel Xeon).", "r²SCAN single point (7 atoms, 768 k-points): 51 s on 4 vCPUs (Intel Xeon).", "Together these used 11 vCPU-minutes."]}}